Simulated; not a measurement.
{"formula": "CaCu2P2", "space_group": "P4/nmm", "property": "plasma frequency and Fermi velocity", "method": {"name": "r²SCAN", "program": "The DFT code and BoltzTraP2 26.3.1", "known_error": "In our tests on 28 metals, its plasma frequencies missed the measured ones by 13% in the median and were mostly too high, most of all in the magnets Fe and FeSn, at 1.7 and 2.6 times the measured."}, "notes": ["BoltzTraP2 interpolated the bands from 840 irreducible k-points. The sums over the Fermi surface are at 300 K, without spin–orbit coupling. The plasma frequency is Drude's, unscreened. All electrons are taken to have one mean free path λ, which isn't calculated. Correlations that make electrons heavier are left out."], "values": {"plasma_frequency_eV": 4.58, "rms_fermi_velocity_1e5_m_per_s": 6.33, "resistivity_times_mean_free_path_1e-16_ohm_m2": 16.3, "lowest_plasma_frequency_eV": 2.25, "highest_plasma_frequency_eV": 5.38, "resistivity_times_mean_free_path_along_best_axis_1e-16_ohm_m2": 12.1, "resistivity_times_mean_free_path_along_worst_axis_1e-16_ohm_m2": 55.7}, "structure": {"origin_choice": 2, "cell": {"a": 4.012, "c": 9.761}, "sites": [["Ca", "2c", 0.25, 0.25, 0.246], ["Cu", "2a", 0.75, 0.25, 0], ["Cu", "2c", 0.25, 0.25, 0.6289], ["P", "2b", 0.75, 0.25, 0.5], ["P", "2c", 0.25, 0.25, 0.8644]], "relaxed_in": "r²SCAN", "starting_structure": "a calculated one from the Alexandria database"}, "ground_state": {"method": "r²SCAN", "program": "dft", "energy_above_hull_meV_per_atom": 44, "magnetic_order": "none"}, "notes_on_the_results": {"notes": ["The plasma frequency is 5.38 eV in the ab plane and 2.25 along c, with a root mean square of 4.58. On their own k-mesh, these sums have 0.32 states per eV and atom at the Fermi level.", "The resistivity times λ is 12.1 × 10⁻¹⁶ Ω m² in the ab plane and 55.7 along c, with a harmonic mean of 16.3.", "The remaining notes are on the crystal's structure and ground state.", "Another structure of this formula, one from the Materials Project in space group I4/mmm, lies 24 meV per atom below the crystal."]}, "run_times": {"this_property": ["r²SCAN single point with band energies (10 atoms, 294 k-points, bands at 60 k-points): 27 s on 4 vCPUs (Intel Xeon).", "r²SCAN single point with band energies, 6 runs (10 atoms, 294 k-points): from 5 s (bands at 135 k-points) to 20 s (bands at 840 k-points) on 16 vCPUs, summing to 64 s.", "BoltzTraP2, band interpolation and Boltzmann transport, 4 runs (10 atoms, 6 bands): from 5 s (60 irreducible k-points) to 13 s (840 irreducible k-points) on 4 vCPUs (AMD EPYC), summing to 35 s.", "Together these used 21 vCPU-minutes."]}}